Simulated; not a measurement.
{"formula": "Ba2CdSe3", "space_group": "Pnma", "property": "effective masses", "method": {"name": "r²SCAN+rVV10 without spin–orbit coupling or phonons, as the bare bands' conductivity masses, averaged over each edge's carriers at 300 K", "program": "The DFT code and BoltzTraP2 26.3.1", "known_error": "In our tests against HSE06 with spin–orbit coupling, r²SCAN's mean masses were 8% off for the electrons of 12 semiconductors and 13% off for the holes of nine, which were mostly too light."}, "notes": ["A carrier's mass is the harmonic mean over directions.", "The distance to the next band is the least at one k-point, among the states within 0.1 eV of the edge.", "The remaining notes are on the crystal's structure and ground state.", "The gap in r²SCAN+rVV10 is typically 20 to 30% too narrow, by our tests."], "structure": {"cell": {"a": 9.241, "b": 4.5, "c": 17.914}, "sites": [["Ba", "4c", 0.0763, 0.25, 0.2143], ["Ba", "4c", 0.2405, 0.25, 0.9595], ["Cd", "4c", 0.1251, 0.25, 0.6332], ["Se", "4c", 0.0137, 0.25, 0.4039], ["Se", "4c", 0.1889, 0.25, 0.7772], ["Se", "4c", 0.3835, 0.25, 0.5718]], "relaxed_in": "r²SCAN+rVV10", "starting_structure": "a measured one from the Crystallography Open Database"}, "values": {"electron_mass_mₑ": 0.28, "electron_masses_by_direction_mₑ": {"along b": 0.2, "along a": 0.32, "along c": 0.42}, "electron_density_of_states_mass_mₑ": 0.28, "effective_density_of_conduction_states_at_300_K_per_cm3": 3.7e+18, "conduction_bottom_at": "Γ", "distance_to_the_next_conduction_band_eV": 0.06, "hole_mass_mₑ": 1.2, "hole_masses_by_direction_mₑ": {"along c": 0.73, "along a": 1.2, "along b": 3.1}, "hole_density_of_states_mass_mₑ": 1.4, "effective_density_of_valence_states_at_300_K_per_cm3": 4.3e+19, "valence_top_at": "Γ", "distance_to_the_next_valence_band_eV": 0.0}, "ground_state": {"method": "r²SCAN+rVV10", "program": "dft", "energy_above_hull_meV_per_atom": 0, "magnetic_order": "none"}, "run_times": {"this_property": ["r²SCAN+rVV10 single point with band energies, 6 runs (24 atoms, 12 k-points): from 24 s (bands at 24 k-points) to 1.8 min (bands at 320 k-points) on 16 vCPUs (AMD EPYC), summing to 7.3 min.", "BoltzTraP2, band interpolation and Boltzmann transport (24 atoms, 12 bands, 462 irreducible k-points): 9 s on 4 vCPUs (Intel Xeon).", "Together these used 1.9 vCPU-hours."]}}